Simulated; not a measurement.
{"formula": "TaNiIrZn", "space_group": "I-4m2", "property": "Mössbauer parameters", "of": {"nucleus": "193Ir"}, "method": {"name": "r²SCAN", "program": "dft", "known_error": "These runs use's own PAW data, which differ from the ground state's."}, "notes": ["Spin–orbit coupling is left out, which can move the gradients at and beside Ta and Ir. In our tests it moved some heavy elements' by next to nothing, and Bi's in Bi₂Se₃ by over half."], "values": {"sites": {"Ir": {"isomer_shift_mm_per_s": 0.89, "quadrupole_splitting_mm_per_s": -1.85, "Vzz_1e21_V_per_m2": -12.0, "asymmetry": 0, "Vzz_axis": "along c"}}}, "structure": {"cell": {"a": 3.902, "c": 7.286}, "sites": [["Ta", "2a", 0, 0, 0], ["Ni", "2c", 0, 0.5, 0.25], ["Ir", "2d", 0, 0.5, 0.75], ["Zn", "2b", 0, 0, 0.5]], "relaxed_in": "r²SCAN", "starting_structure": "a calculated one from the Alexandria database"}, "ground_state": {"method": "r²SCAN", "program": "dft", "energy_above_hull_meV_per_atom": 14, "magnetic_order": "none"}, "notes_on_the_results": {"notes": ["The parameters are for atoms at rest. Velocities are for the γ ray of 73 keV. The splitting has the sign of eQVzz, for the ground level's tabulated quadrupole moment Q of +751 mb (Stone, IAEA, INDC(NDS)-0833, 2021).", "By Löwdin's projections in the DFT code, Ir's d orbitals hold 8.10 electrons, and dxy + dx²−y² − (dxz + dyz)/2 − dz² is +0.01, with z along the axis of Vzz. These counts move charge from anions to cations, so they compare only between sites with like neighbours, and to about 0.03 electron. A positive imbalance makes Vzz more positive, but uneven p orbitals, which aren't counted, often outweigh it.", "The isomer shift is against Ir metal, from the density at the nucleus by a straight line that is fitted to the measured shifts of 7 sites. So few sites make the known error itself unsure, and five of them are complex ions, which we calculated in salts of our own choice."]}, "run_times": {"this_property": ["r²SCAN single point with electric field gradients (4 atoms, 18,000 k-points): 3.1 min on 4 vCPUs (Intel Xeon).", "r²SCAN single point with electric field gradients on a coarser k-mesh as a check (4 atoms, 7,776 k-points): 86 s on 4 vCPUs (Intel Xeon).", "r²SCAN single point (4 atoms, 3,888 k-points): 35 s on 4 vCPUs (AMD EPYC).", "Together these used 20 vCPU-minutes."]}}